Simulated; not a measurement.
{"formula": "RbBaInAs2", "space_group": "C2/m", "property": "electric field gradients and quadrupole couplings", "method": {"name": "r²SCAN+rVV10", "program": "dft", "known_error": "In our tests on 74 crystals, 83 quadrupole couplings of various elements lay typically 10% from the measured ones, and within 25% four times in five, though small ones can be far off."}, "notes": ["The gradients are for atoms at rest. Vzz is the tensor's principal value of largest size. A coupling is the size of eQVzz/h, for the isotope's tabulated quadrupole moment Q (Stone, IAEA, INDC(NDS)-0833, 2021). A site's number counts its element's sites in the structure's order.", "Spin–orbit coupling is left out, which can move the gradients at and beside In. In our tests it moved some heavy elements' by next to nothing, and Bi's in Bi₂Se₃ by over half."], "caution": "Some of these results are doubtful; see the notes after them.", "structure": {"cell": {"a": 17.211, "b": 4.56, "c": 10.057, "beta": 117.77}, "sites": [["Rb", "4i", 0.0979, 0, 0.4339], ["Ba", "4i", 0.2364, 0, 0.1712], ["In", "4i", 0.4427, 0, 0.1016], ["As", "4i", 0.1186, 0, 0.8133], ["As", "4i", 0.3847, 0, 0.7986]], "relaxed_in": "r²SCAN+rVV10", "starting_structure": "a calculated one from the Alexandria database"}, "values": {"sites": {"Rb": {"Vzz_1e21_V_per_m2": -5.43, "asymmetry": 0.67, "isotope": "87Rb", "quadrupole_coupling_size_MHz": 17.5, "highest_NQR_line_MHz": 9.41}, "Ba": {"Vzz_1e21_V_per_m2": 13.5, "asymmetry": 0.2, "isotope": "137Ba", "quadrupole_coupling_size_MHz": 77.3, "highest_NQR_line_MHz": 38.9}, "In": {"Vzz_1e21_V_per_m2": -5.67, "asymmetry": 0.16, "isotope": "115In", "quadrupole_coupling_size_MHz": 106, "highest_NQR_line_MHz": 17.6}, "As1": {"Vzz_1e21_V_per_m2": -15.4, "asymmetry": 0.88, "Vzz_axis": "at 88° to its shortest bond (to In)", "isotope": "75As", "quadrupole_coupling_size_MHz": 116, "highest_NQR_line_MHz": 64.9}, "As2": {"Vzz_1e21_V_per_m2": -22.9, "asymmetry": 0.13, "Vzz_axis": "along b", "isotope": "75As", "quadrupole_coupling_size_MHz": 172, "highest_NQR_line_MHz": 86.5}}}, "ground_state": {"method": "r²SCAN+rVV10", "program": "dft", "energy_above_hull_meV_per_atom": 66, "magnetic_order": "none"}, "notes_on_the_results": {"notes": ["By Löwdin's projections, As1's p orbital along the axis of Vzz holds 1.50 electrons, and the two across it 1.24 each on average; As2's p orbital along the axis of Vzz holds 1.56 electrons, and the two across it 1.24 each on average. These counts move charge from anions to cations, so they compare only between sites with like neighbours, and to about 0.03 electron. In our tests such counts followed large changes of a gradient, but not always those of about 10%.", "Where the asymmetry is near 1, Vzz's sign and axis say little.", "The remaining notes are on the crystal's structure and ground state.", "In r²SCAN+rVV10, a gap as narrow as this crystal's is often half the real one, or less."]}, "run_times": {"this_property": ["r²SCAN+rVV10 single point with electric field gradients (10 atoms, 120 k-points): 6 s on 16 vCPUs (AMD EPYC).", "r²SCAN+rVV10 single point (10 atoms, 120 k-points): 20 s on 16 vCPUs (Intel Xeon).", "Together these used 6.9 vCPU-minutes."]}}